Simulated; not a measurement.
{"material": "rutile TiO₂ with 2 In for Ti and 1 W for Ti in 8 formula units, in the lowest arrangement found, stress-free", "wanted": "its energy against competing phases", "series": ["rutile TiO₂ with 2 In for Ti in 8 formula units, made neutral, in the lowest arrangement found, stress-free: what makes it neutral changes", "rutile TiO₂ with 2 M for Ti and 1 W for Ti in 8 formula units, in the lowest arrangement found, stress-free: M changes", "rutile TiO₂ with 2 In for Ti and 1 M for Ti in 8 formula units, in the lowest arrangement found, stress-free: M changes", "rutile TiO₂ with n times 2 In for Ti and 1 W for Ti, in the lowest arrangement found, stress-free: the share changes"], "method": "Plane-wave PAW DFT in VASP 6.6.1 (a patched build, r10), at 0 K and without spin, in a neutral periodic cell, Ti₅In₂WO₁₆. It has a cutoff of 600 eV, mostly the GW potentials, a correction for Pulay stress, and 16 k-points, moved a quarter of a step off Γ. The learned potential PET-MAD relaxed all 12 distinct arrangements of the added and missing atoms. It then searched for distortions from 202 shaken starts, and PBEsol relaxed its lowest 4 minima and went on from the lowest. The arrangements had two searches, of which the second and longer favoured symmetric ones, and replaced the first only if PBEsol put it 3 meV per formula unit lower. As the cell repeats, its added W and In atoms form endless rows of sites under 4.7 Å apart. Each functional relaxed the atoms and the lattice itself, and went on downhill wherever a vibration at Γ was unstable, alone or with a strain, whose stiffness was taken from the learned potential. So only distortions with this cell's period were tried. Each other phase has its own search and relaxations, in a cell and on a k-mesh of its own. The α-PbO₂-type cell had no test of its vibrations in DFT. HSE06's energies are for the r²SCAN+rVV10 structures, as PBEsol's on a fine k-mesh plus the hybrid's change from it on a coarse one.", "definitions": "A formula unit is that of the undoped host, TiO₂, with its share of any added or missing atoms. Energies have no zero-point or thermal part, and no surfaces. A cell's framework is the bonds of the cations on Ti's sites, up to 1.3 times each one's mean length. The cell counts as its phase while it keeps most of the ideal framework's bonds, gains few others, and keeps roughly its shape, so it may be tilted, distorted, or rebuilt around a dopant. Coordinations are Hoppe's effective ones.", "known_errors": ["Against measurements, where the first method is judged by marks that were set beforehand.", "The enthalpy from undoped rutile to anatase, brookite and α-PbO₂-type TiO₂, in r²SCAN+rVV10, PBEsol, the LDA and HSE06: 3 changes are off by 169%, 287%, 240% and 305% of their mean size (mark 50%); the sign is right in 0, 0, 0 and 0 of 3 (mark 100%). That misses.", "Every method here puts undoped anatase, brookite and α-PbO₂-type TiO₂ below rutile, though all three are measured to lie above it.", "In four cases, finer k-meshes moved these energies by up to 1.5 meV per formula unit (6% of that difference), and HSE06's by up to 4 meV (1% of that one).", "A doped cell is one arrangement, and not an average over them. So the arrangement, and the cell's shape, can decide the sign of a change, and of a trend with the share.", "The learned potential slightly favours polar forms. Of the first 135 cells that were searched again from another seed, two ended lower, by 1 and 4 meV per formula unit. "], "the anatase phase's energy over the rutile one's, in meV per formula unit": {"r²SCAN+rVV10": 58.7, "PBEsol": -5.5, "LDA": 18.2, "HSE06": -23.8, "methods_agree_on_the_sign": "no"}, "the α-PbO₂-type phase's energy over the rutile one's, in meV per formula unit": {"r²SCAN+rVV10": -85.0, "PBEsol": -73.7, "LDA": -87.6, "HSE06": -59.1, "methods_agree_on_the_sign": "yes"}, "changes": {"from": "rutile TiO₂, stress-free", "the anatase phase's energy over the rutile one's, in meV per formula unit": {"r²SCAN+rVV10": 63.0, "PBEsol": 57.3, "LDA": 52.8, "HSE06": 67.5, "methods_agree_on_the_sign": "yes"}, "the α-PbO₂-type phase's energy over the rutile one's, in meV per formula unit": {"r²SCAN+rVV10": -58.4, "PBEsol": -51.3, "LDA": -59.1, "HSE06": -52.9, "methods_agree_on_the_sign": "yes"}}, "each_phase_in_r²SCAN+rVV10": {"rutile": {"space_group": "Imm2", "a_b_c_A": [4.703, 4.703, 3.054], "volume_per_formula_unit_A3": 33.74, "mean_bond_A_and_coordination": {"Ti": [1.933, 5.3], "W": [1.866, 4.8], "In": [2.129, 6.0]}, "framework's_bonds": {"ideal": 48, "lost": 0, "new": 0}, "largest_shift_from_an_ideal_site_A": 0.27, "HSE06_gap_eV": 3.78}, "anatase": {"space_group": "P1", "a_b_c_A": [3.848, 3.837, 9.966], "volume_per_formula_unit_A3": 36.78, "mean_bond_A_and_coordination": {"Ti": [1.95, 5.7], "In": [2.118, 5.9], "W": [1.901, 5.8]}, "framework's_bonds": {"ideal": 48, "lost": 0, "new": 0}, "largest_shift_from_an_ideal_site_A": 0.23, "HSE06_gap_eV": 3.74}, "α-PbO₂-type": {"space_group": "P1", "a_b_c_A": [4.639, 5.647, 5.0], "volume_per_formula_unit_A3": 32.73, "mean_bond_A_and_coordination": {"Ti": [1.927, 5.2], "W": [1.895, 5.5], "In": [2.153, 5.8]}, "framework's_bonds": {"ideal": 48, "lost": 0, "new": 0}, "largest_shift_from_an_ideal_site_A": 0.24, "HSE06_gap_eV": 4.26}}, "run_times": ["a search with the learned potential PET-MAD, 3 runs (24 atoms): 80 to 126 s each on 16 vCPUs (AMD EPYC, Intel Xeon).", "a search with the learned potential PET-MAD, 3 runs (24 atoms): 109 to 233 s each on 32 vCPUs (AMD EPYC).", "PBEsol relaxation in VASP, 11 runs (24 atoms): 68 to 574 s each on 16 vCPUs (AMD EPYC, Intel Xeon).", "PBEsol forces on displaced atoms in VASP, 10 runs (24 atoms): 738 to 1,410 s each on 16 vCPUs (AMD EPYC, Intel Xeon).", "r²SCAN+rVV10 relaxation in VASP, 6 runs (24 atoms): 309 to 1,685 s each on 16 vCPUs (AMD EPYC, Intel Xeon).", "PBEsol permittivity and Born charges by perturbation theory in VASP, 3 runs (24 atoms): 896 to 1,987 s each on 16 vCPUs (AMD EPYC).", "r²SCAN+rVV10 forces on displaced atoms in VASP, 12 runs (24 atoms): 558 to 1,290 s each on 16 vCPUs (AMD EPYC).", "r²SCAN+rVV10 relaxation under constant forces in VASP, 4 runs (24 atoms): 1,546 to 3,172 s each on 16 vCPUs (AMD EPYC, Intel Xeon).", "r²SCAN+rVV10 levels on a fine mesh in VASP (24 atoms): 513 s on 16 vCPUs (AMD EPYC).", "PBEsol relaxation under constant forces in VASP, 2 runs (24 atoms): 428 to 475 s each on 16 vCPUs (AMD EPYC).", "PBEsol levels on a fine mesh in VASP, 4 runs (24 atoms): 217 to 567 s each on 16 vCPUs (AMD EPYC).", "LDA relaxation in VASP, 3 runs (24 atoms): 85 to 545 s each on 16 vCPUs (AMD EPYC, Intel Xeon).", "LDA forces on displaced atoms in VASP, 5 runs (24 atoms): 135 to 1,538 s each on 16 vCPUs (AMD EPYC, Intel Xeon).", "LDA permittivity and Born charges by perturbation theory in VASP (24 atoms): 1,556 s on 16 vCPUs (AMD EPYC).", "LDA relaxation under constant forces in VASP, 2 runs (24 atoms): 400 to 414 s each on 16 vCPUs (AMD EPYC).", "LDA levels on a fine mesh in VASP (24 atoms): 216 s on 16 vCPUs (Intel Xeon).", "HSE06 single point in VASP, 3 runs (24 atoms): 897 to 1,157 s each on 32 vCPUs (AMD EPYC, Intel Xeon).", "dielectric-dependent hybrid single point in VASP (24 atoms): 1,020 s on 32 vCPUs (AMD EPYC).", "r²SCAN+rVV10 permittivity and Born charges in finite fields in VASP (24 atoms): 2,893 s on 32 vCPUs (AMD EPYC)."]}